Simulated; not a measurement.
{"formula": "MgGe2O5", "space_group": "P-1", "property": "point defect", "of": {"defect": "O vacancy", "site": ["O", "2i", 0.1215, 0.9542, 0.2504]}, "method": {"name": "DD-RSH-CAM supercell at one k-point, with the atoms held where r²SCAN left them after a search in PBEsol, and corrected for its size", "program": "VASP 6.6.1, with our DFT code for the band gap and the permittivities, and pydefect 0.10.1 for the correction", "known_error": "Seven anion vacancies' levels were 0.2 eV from measured ones on average."}, "notes": ["In our tests on nine oxides of Zn, Cd or main-group metals, DD-RSH-CAM's gap was always wider than the measured one, by 0.7 eV on average. So this gap may be too wide, and levels may lie nearer one edge or both than is given.", "The remaining notes are on the crystal's structure and ground state.", "The gap in r²SCAN is typically 20 to 30% too narrow, by our tests."], "caution": "Some of these results are doubtful; see the notes after them.", "structure": {"cell": {"a": 5.081, "b": 5.491, "c": 6.727, "alpha": 105.87, "beta": 97.64, "gamma": 111.55}, "sites": [["Mg", "2i", 0.3628, 0.7321, 0.2604], ["Ge", "1a", 0, 0, 0], ["Ge", "1b", 0, 0, 0.5], ["Ge", "2i", 0.3083, 0.678, 0.7593], ["O", "2i", 0.0087, 0.356, 0.1507], ["O", "2i", 0.1215, 0.9542, 0.2504], ["O", "2i", 0.2847, 0.8559, 0.5776], ["O", "2i", 0.3122, 0.359, 0.6218], ["O", "2i", 0.408, 0.1965, 0.0045]], "relaxed_in": "r²SCAN", "starting_structure": "a guess, made by putting other elements into another crystal's structure, and relaxing or resizing it with learned potentials"}, "values": {"host_band_gap_eV": 6.41, "stable_charges": [2, 0, -2], "further_charges_may_be_stable": true, "transition_levels": [{"charges": "+2/0", "above_valence_band_eV": 4.47, "below_conduction_band_eV": 1.94}, {"charges": "0/-2", "above_valence_band_eV": 5.91, "below_conduction_band_eV": 0.5}]}, "ground_state": {"method": "r²SCAN", "program": "our DFT code", "energy_above_hull_meV_per_atom": 33, "magnetic_order": "none"}, "notes_on_the_results": {"notes": ["Charges from +2 to −2 were calculated, in a supercell of 80 atoms whose images lie 9.6 Å apart. There, at one mean-value k-point, away from Γ, VASP relaxed 15 defect structures with PBEsol, and then, with r²SCAN, the best at each charge that the defect held. A relaxation stops, often at its first step in the second functional, once it is predicted to gain under 4 meV more in the first or 8 meV in the second, and that gain is counted. One that runs out of steps may have up to 50 meV left. The size correction (after Kumagai and Oba) uses a static permittivity of 10.5 to 12.9 by axis. Of three sites it is on the one that is lowest at a charge of +2, by 0.25 and 0.36 eV in PBEsol. Its other charges were started only there, and on another site its levels may differ. Of the five sites that O has, only three were calculated.", "VASP then ran DD-RSH-CAM on five of the defect's structures and on the perfect cell, with the atoms held. Those are the states that were stable in r²SCAN or might become so, and the hybrid hasn't tested any other charge. The valence-band top is the perfect cell's highest level, moved by r²SCAN's step from its k-point to the true top, and the gap of 6.4 eV is DD-RSH-CAM's by our DFT code. DD-RSH-CAM's share of exact exchange falls from 100% at short range to 28% at long range, which is the inverse of the crystal's electronic permittivity, and is half way between at 0.3 Å.", "As the Fermi level rises through the gap, the defect's charge goes from +2 to 0, then −2. (+2/0) lies 4.47 eV above the valence-band top and 1.94 eV below the conduction-band bottom. It takes more than one electron at once (negative U), and there the charge +1 lies 0.12 eV higher. (0/−2) lies 5.91 eV above the valence-band top and 0.50 eV below the conduction-band bottom. It takes more than one electron at once, but there the charge −1 lies 0.02 eV higher, so near that a negative U isn't shown.", "Counting from the valence-band top, the study from r²SCAN's energies, in HSE06's gap of 4.7 eV, has (+2/0) at 2.94 eV; (0/−1) at 4.55 eV. That puts (+2/0) 1.72 eV and (0/−1) 0.11 eV below HSE06's conduction-band bottom.", "At a charge of +2, its 2 nearest Ge (at first 1.84 Å away) move about 0.25 Å outwards, and its nearest Mg (at first 2.03 Å away) moves about 0.2 Å outwards. At a charge of 0, its 2 nearest Ge (at first 1.84 Å away) move about 0.15 Å inwards, and its nearest Mg (at first 2.03 Å away) moves about 0.1 Å outwards. At a charge of −2, its 2 nearest Ge (at first 1.84 Å away) move about 0.15 Å inwards, and its nearest Mg (at first 2.03 Å away) moves by under 0.05 Å on average.", "At a charge of −2, DD-RSH-CAM leaves a force of 0.8 eV/Å, net of any in the perfect cell, on an atom, so that state might gain up to some tenths of an eV by relaxing.", "The remaining notes are on the crystal's structure and ground state.", "Learned potentials relaxed some other structures of this formula and put them higher, and DFT didn't calculate them, so one may still be lower."]}, "run_times": {"this_property": ["Our DFT code, r²SCAN DFPT permittivity and Born charges with their ground state (16 atoms, 60 k-points, further k-points of its own for the field's response): 16 s on 16 vCPUs (AMD EPYC).", "Our DFT code, RPA@r²SCAN dielectric matrix at one q-point with its ground state (16 atoms, 4 k-points, 676 empty bands, 150 eV screening cutoff): 12 s on 16 vCPUs (AMD EPYC).", "Our DFT code, DD-RSH-CAM single point (16 atoms, 48 k-points): 45 s on 16 vCPUs (AMD EPYC).", "Our DFT code, DD-RSH-CAM's screened stand-in single point with band energies (16 atoms, 48 k-points, bands at 1 k-point): 51 s on 16 vCPUs (AMD EPYC).", "Our DFT code, r²SCAN single point (16 atoms, 60 k-points): 7 s on 4 vCPUs (AMD EPYC).", "Our DFT code, HSE06 single point with band energies (16 atoms, 48 k-points, bands at 1 k-point): 63 s on 16 vCPUs (AMD EPYC).", "Our DFT code, r²SCAN single point with band energies (16 atoms, 120 k-points, bands at 4 k-points): 7 s on 16 vCPUs (AMD EPYC).", "Our DFT code, r²SCAN DFPT Γ-point phonons, permittivity and Born charges with their ground state (16 atoms, 60 k-points, further k-points of its own for the field's response): 37 s on 16 vCPUs (AMD EPYC).", "pydefect, finite-size charge corrections, 20 runs: 2 to 3 s each on 4 vCPUs, summing to 49 s.", "Its runs, timed or not, include those on the perfect crystal, and the semilocal search for the defect's structures."]}}